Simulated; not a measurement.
{"formula": "InPS4", "space_group": "I-4", "property": "point defect", "of": {"defect": "S vacancy"}, "method": {"name": "DD-RSH-CAM supercell at one k-point, with the atoms held where r²SCAN left them after a search in PBEsol, and corrected for its size", "program": "VASP 6.6.1, with our DFT code for the band gap and the permittivities, and pydefect 0.10.1 for the correction", "known_error": "Seven anion vacancies' levels were 0.2 eV from measured ones on average."}, "notes": ["Charges from +2 to −2 were calculated, in a supercell of 48 atoms whose images lie 11.5 Å apart. There, at one mean-value k-point, away from Γ, VASP relaxed nine defect structures with PBEsol, and then, with r²SCAN, the best at each charge that the defect held. A relaxation stops, often at its first step in the second functional, once it is predicted to gain under 4 meV more in the first or 8 meV in the second, and that gain is counted. One that runs out of steps may have up to 50 meV left. The size correction (after Kumagai and Oba) uses a static permittivity of 7.6 to 10.1 by axis.", "Only the nearest neighbours are listed, so longer bonds may be left out.", "The remaining notes are on the crystal's structure and ground state.", "The gap in r²SCAN is typically 20 to 30% too narrow, by our tests."], "caution": "Some of these results are doubtful; see the notes after them.", "structure": {"cell": {"a": 5.757, "c": 9.043}, "sites": [["In", "2a", 0, 0, 0], ["P", "2c", 0, 0.5, 0.25], ["S", "8g", 0.1953, 0.2688, 0.3693]], "relaxed_in": "r²SCAN", "starting_structure": "a measured one from the Crystallography Open Database"}, "values": {"host_band_gap_eV": 4.17, "stable_charges": [2, 0, -1, -2], "further_charges_may_be_stable": true, "transition_levels": [{"charges": "+2/0", "above_valence_band_eV": 1.26, "below_conduction_band_eV": 2.91}, {"charges": "0/-1", "above_valence_band_eV": 2.91, "below_conduction_band_eV": 1.26}, {"charges": "-1/-2", "above_valence_band_eV": 3.01, "below_conduction_band_eV": 1.17}]}, "ground_state": {"method": "r²SCAN", "program": "our DFT code", "energy_above_hull_meV_per_atom": 0, "magnetic_order": "none"}, "notes_on_the_results": {"notes": ["VASP then ran DD-RSH-CAM on five of the defect's structures and on the perfect cell, with the atoms held. Those are the states that were stable in r²SCAN or might become so, and the hybrid hasn't tested any other charge. The valence-band top is the perfect cell's highest level, moved by r²SCAN's step from its k-point to the true top, and the gap of 4.2 eV is DD-RSH-CAM's by our DFT code. DD-RSH-CAM's share of exact exchange falls from 100% at short range to 20% at long range, which is the inverse of the crystal's electronic permittivity, and is half way between at 0.4 Å.", "As the Fermi level rises through the gap, the defect's charge goes from +2 to 0, then −1, then −2. (+2/0) lies 1.26 eV above the valence-band top and 2.91 eV below the conduction-band bottom. It takes more than one electron at once, but there the charge +1 lies 0.03 eV higher, so near that a negative U isn't shown. (0/−1) lies 2.91 eV above the valence-band top and 1.26 eV below the conduction-band bottom. (−1/−2) lies 3.01 eV above the valence-band top and 1.17 eV below the conduction-band bottom.", "Counting from the valence-band top, the study from r²SCAN's energies, in HSE06's gap of 3.5 eV, has (+2/0) at 0.87 eV; (0/−1) at 2.38 eV; (−1/−2) at 2.57 eV. That puts (+2/0) 2.63 eV, (0/−1) 1.11 eV and (−1/−2) 0.92 eV below HSE06's conduction-band bottom.", "At a charge of +2, one In atom nearby moves 1.2 Å away from the site, and then has 4 S at 2.43 to 2.73 Å. At a charge of 0, its nearest P (at first 2.05 Å away) moves about 0.2 Å inwards, and its nearest In (at first 2.50 Å away) moves about 0.35 Å inwards. At a charge of −1, with one unpaired electron and 44% of the atoms' spin on one In, its nearest P (at first 2.05 Å away) moves about 0.2 Å inwards, and its nearest In (at first 2.50 Å away) moves about 0.4 Å inwards. At a charge of −2, its nearest P (at first 2.05 Å away) moves about 0.15 Å inwards, and its nearest In (at first 2.50 Å away) moves about 0.6 Å inwards.", "The charge −1 is stable by only 0.05 eV, which is within this method's error, so it may not be stable at all.", "The remaining notes are on the crystal's structure and ground state.", "Learned potentials relaxed some other structures of this formula and put them higher, and DFT didn't calculate them, so one may still be lower."]}, "run_times": {"this_property": ["Our DFT code, r²SCAN DFPT permittivity and Born charges with their ground state (6 atoms, 5×5×5 k-mesh, further k-points of its own for the field's response): 7 s on 16 vCPUs (Intel Xeon).", "Our DFT code, RPA@r²SCAN dielectric matrix at one q-point with its ground state (6 atoms, 4 k-points, 1,345 empty bands, 150 eV screening cutoff): 21 s on 16 vCPUs (AMD EPYC).", "Our DFT code, DD-RSH-CAM single point (6 atoms, 4×4×4 k-mesh): 11 s on 16 vCPUs (AMD EPYC).", "Our DFT code, DD-RSH-CAM's screened stand-in single point with band energies (6 atoms, 4×4×4 k-mesh, bands at 1 k-point): 23 s on 16 vCPUs (AMD EPYC).", "Our DFT code, r²SCAN single point (6 atoms, 4×4×4 k-mesh): 6 s on 4 vCPUs (AMD EPYC).", "Our DFT code, HSE06 single point with band energies (6 atoms, 4×4×4 k-mesh, bands at 1 k-point): 15 s on 16 vCPUs (AMD EPYC).", "Our DFT code, r²SCAN single point with band energies (6 atoms, 5×5×5 k-mesh, bands at 4 k-points): 7 s on 4 vCPUs (AMD EPYC).", "Our DFT code, r²SCAN DFPT Γ-point phonons, permittivity and Born charges with their ground state (6 atoms, 5×5×5 k-mesh, further k-points of its own for the field's response): 17 s on 16 vCPUs (AMD EPYC).", "pydefect, finite-size charge corrections, 16 runs: 2 to 3 s each on 4 vCPUs (AMD EPYC), summing to 33 s.", "Its runs, timed or not, include those on the perfect crystal, and the semilocal search for the defect's structures."]}}